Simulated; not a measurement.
{"formula": "Sc2Co5GeB2", "space_group": "P4/mbm", "property": "plasma frequency and Fermi velocity", "method": {"name": "r²SCAN", "program": "The DFT code and BoltzTraP2 26.3.1", "known_error": "In our tests on 28 metals, its plasma frequencies missed the measured ones by 13% in the median and were mostly too high, most of all in the magnets Fe and FeSn, at 1.7 and 2.6 times the measured."}, "notes": ["BoltzTraP2 interpolated the bands from 112 irreducible k-points. The sums over the Fermi surface are at 300 K, without spin–orbit coupling. The plasma frequency is Drude's, unscreened. All electrons are taken to have one mean free path λ, which isn't calculated. Correlations that make electrons heavier are left out.", "These are the figures of the magnetic order that is given, and can change much with that order.", "The remaining notes are on the crystal's structure and ground state.", "r²SCAN puts the magnetic metals Cr, Fe and Co too low in energy beside many of their compounds, so one that has been made can seem unstable, most of all where that element is among its competing phases."], "caution": "The crystal's structure or ground state is in some doubt; see the notes after the results.", "structure": {"cell": {"a": 8.676, "c": 2.931}, "sites": [["Sc", "4g", 0.1759, 0.6759, 0], ["Co", "2c", 0, 0.5, 0.5], ["Co", "8j", 0.069, 0.2204, 0.5], ["Ge", "2a", 0, 0, 0], ["B", "4g", 0.3795, 0.8795, 0]], "relaxed_in": "r²SCAN", "starting_structure": "a calculated one from the Alexandria database"}, "values": {"plasma_frequency_eV": 2.57, "rms_fermi_velocity_1e5_m_per_s": 3.2, "resistivity_times_mean_free_path_1e-16_ohm_m2": 28.4, "lowest_plasma_frequency_eV": 1.86, "highest_plasma_frequency_eV": 3.58, "resistivity_times_mean_free_path_along_best_axis_1e-16_ohm_m2": 17.0, "resistivity_times_mean_free_path_along_worst_axis_1e-16_ohm_m2": 42.7, "spin_polarisation_of_current_percent": 96}, "ground_state": {"method": "r²SCAN", "program": "dft", "energy_above_hull_meV_per_atom": 22, "magnetic_order": "ferromagnetic"}, "notes_on_the_results": {"notes": ["The plasma frequency is 1.86 eV in the ab plane and 3.58 along c, with a root mean square of 2.57.", "The resistivity times λ is 42.7 × 10⁻¹⁶ Ω m² in the ab plane and 17.0 along c, with a harmonic mean of 28.4.", "The mean plasma frequency is 2.54 eV for the majority spin and 0.38 eV for the minority spin, which add in squares. In these sums the two spins have 0.20 and 0.08 states per eV and atom, with root-mean-square velocities of 3.72 and 0.89 × 10⁵ m/s. With one relaxation time, the current's spin polarisation is 96%, in favour of the majority spin.", "The remaining notes are on the crystal's structure and ground state.", "DFT often gives a metal weak moments that the real one lacks, so this one's may not be real."]}, "run_times": {"this_property": ["r²SCAN single point with band energies, 3 runs (20 atoms, 384 k-points, spin-polarised): from 24 s (bands at 50 k-points) to 66 s (bands at 320 k-points) on 16 vCPUs (AMD EPYC), summing to 2.1 min.", "BoltzTraP2, band interpolation and Boltzmann transport, 2 runs (20 atoms, 21 bands): 5 s (50 irreducible k-points) and 5 s (112 irreducible k-points) on 4 vCPUs (Intel Xeon).", "Together these used 35 vCPU-minutes."]}}